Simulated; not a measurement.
{"formula": "Ti5Al2C3", "space_group": "R-3m", "property": "vacancy", "of": {"defect": "Ti vacancy", "site": ["Ti", "6c", 0, 0, 0.2845], "ends_as": "Al on Ti's site beside a vacancy of Al", "charge": 0}, "method": {"name": "r²SCAN supercell, relaxed in a fixed cell", "program": "dft", "known_error": "In 25 pure metals the vacancy's energy was 0.3 eV from the measured one on average and up to 1.1 eV off; no alloy or metallic compound was checked, and of magnetic compounds only two oxides, whose O vacancies were 0.3 and 0.9 eV too high."}, "notes": ["It is in a supercell of 90 atoms that repeats every 9.2 Å.", "In the compound the chemical potential of Ti is at most its element's, and wherever it is lower, the vacancy costs less by as much.", "An element's sites are numbered in the order in which the structure lists them."], "caution": "Some of these results are doubtful; see the notes after them.", "values": {"formation_energy_with_its_atom_put_in_its_element_eV": 4.45, "the_same_with_no_atom_moved_eV": 5.96, "element_as": "ω-Ti (space group P6/mmm, lower in r²SCAN than its usual form)", "change_of_net_moment_muB": null}, "structure": {"cell": {"a": 3.064, "c": 48.534}, "sites": [["Ti", "3a", 0, 0, 0], ["Ti", "6c", 0, 0, 0.1903], ["Ti", "6c", 0, 0, 0.2845], ["Al", "6c", 0, 0, 0.0961], ["C", "3b", 0, 0, 0.5], ["C", "6c", 0, 0, 0.36]], "relaxed_in": "r²SCAN", "starting_structure": "a calculated one from the Materials Project"}, "ground_state": {"method": "r²SCAN", "program": "dft", "energy_above_hull_meV_per_atom": 0, "magnetic_order": "none"}, "notes_on_the_results": {"notes": ["Of the sites that DFT relaxed, the cheapest is Ti3.", "Relaxing moves the nearest atoms: 3 C by 0.01 Å outwards on average. One Al atom moves into the empty site and leaves its own, so the defect is an antisite beside a vacancy of Al. The distances that shorten by 0.4 Å or more, to under 3.6 Å, are 1 Al–C from 4.89 to 2.01 Å, 2 Al–Ti from 5.58 to 2.89 Å, 1 Al–Ti from 4.66 to 2.95 Å, 2 Al–C from 3.81 to 2.08 Å, 2 Al–Ti from 5.21 to 2.98 Å and 2 Al–Ti from 4.22 to 3.05 Å.", "A learned potential (PET-OMat) gave DFT its first guesses, and found no other low minimum by pushing the atoms around this vacancy. Two further starting structures for DFT had two opposite C inside the vacancy as a dimer, which published calculations find lowest in rock-salt carbides of Ti, Zr, Hf and V, though not of Nb or Ta (Smirnova et al., arXiv:2310.04841). Those gave no lower form. The potential also relaxed nearby atoms of other elements into the empty site. Only its lowest result was a further starting structure for DFT, with one Al moved in from 2.9 Å away. That led to the lowest form. A form with the site still empty could persist behind a barrier, which wasn't calculated. Such a starting structure might lower another site too. Such a search can miss a still lower form. Also relaxed: Ti2, 1.11 eV higher (its largest move is C's 0.09 Å); Ti3 from its first guess, 1.29 eV higher (its largest move is C's 0.05 Å); Ti1 from its first guess, 3.20 eV higher (its largest move is C's 0.10 Å); Ti1 from a starting structure with a dimer, 6.46 eV higher; Ti1 from a starting structure with a dimer, 6.74 eV higher. Part of that comparison is only on the relaxation's coarser k-points.", "It came out with a moment of 0.6 μB, which isn't settled, since r²SCAN gives false moments to some non-magnetic metals."]}, "run_times": {"this_property": ["The learned potential PET-OMat, relaxations of a supercell with a vacancy (89 atoms, 3 defect positions): 37 s on 16 vCPUs (AMD EPYC).", "r²SCAN relaxation in a fixed cell, 8 runs (15 k-points): from 36 s (89 atoms, 4 steps) to 5.9 min (89 atoms, spin-polarised, 4 steps) on 16 vCPUs, summing to 17 min.", "r²SCAN single point, 17 runs (89 atoms): from 26 s (15 k-points) to 15 min (120 k-points, spin-polarised) on 16 vCPUs, summing to 51 min.", "r²SCAN single point, 4 runs: from 7 s (10 atoms, 135 k-points) to 5.4 min (89 atoms, 15 k-points, spin-polarised) on 4 vCPUs, summing to 11 min.", "Together these used 19 vCPU-hours.", "Its runs, timed or not, include those on the perfect crystal, but not any shared ones behind its element's energy.", "Besides those, the learned potential PET-OMat, relaxations with an atom of another element moved into the empty site: 11 min on 16 vCPUs (Intel Xeon), for 64 vacancies at once."]}}